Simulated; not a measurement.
{"formula": "SrLaCuS3", "space_group": "Cmcm", "property": "elastic stiffness", "method": {"name": "r²SCAN, from the stresses under strains of about 1% with the atoms relaxed, at 0 K", "program": "dft", "known_error": "In our tests of r²SCAN on semiconductors and insulators without moments, the bulk modulus was typically 6% from the measured one (167 crystals), and the shear modulus 4%, mostly too high (57)."}, "notes": ["The constants are the independent ones, in Voigt's notation, with x along a and y in the plane of a and b.", "The remaining notes are on the crystal's structure and ground state.", "r²SCAN puts Cu's and Ag's filled d levels too high, so such a compound's gap is typically 0.6 to 1.1 eV too narrow, and can close."], "caution": "The crystal's structure or ground state is in some doubt; see the notes after the results.", "values": {"bulk_modulus_GPa": null, "shear_modulus_GPa": null, "young_modulus_GPa": null, "poisson_ratio": null, "elastically_stable": null, "elastic_constants_GPa": {"C11": 123, "C12": 35.3, "C13": 24.1, "C22": 70.1, "C23": 33.3, "C33": 96.2, "C44": -0.4, "C55": 34.6, "C66": 37.5}, "density_g_per_cm3": 4.49}, "structure": {"cell": {"a": 4.055, "b": 12.969, "c": 10.869}, "sites": [["Sr", "4c", 0, 0.2509, 0.25], ["La", "4a", 0, 0, 0], ["Cu", "4c", 0, 0.5278, 0.25], ["S", "4c", 0, 0.9242, 0.25], ["S", "8f", 0, 0.3598, 0.5833]], "relaxed_in": "r²SCAN", "starting_structure": "a calculated one from the Open Quantum Materials Database"}, "ground_state": {"method": "r²SCAN", "program": "dft", "energy_above_hull_meV_per_atom": 33, "magnetic_order": "none"}, "notes_on_the_results": {"notes": ["No moduli are given, since the strain ε₄ costs too little to tell whether the crystal is mechanically stable.", "The remaining notes are on the crystal's structure and ground state.", "The crystal lies 33 meV per atom above another structure of this formula, one from the Materials Project in space group Pnma."]}, "run_times": {"this_property": ["r²SCAN relaxation in a fixed cell for the elastic constants, 7 runs (12 atoms, 80 k-points): from 8 s (3 steps) to 18 s (5 steps) on 16 vCPUs (AMD EPYC), summing to 1.7 min."]}}